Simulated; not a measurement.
{"material": "amorphous InGaZnO₄", "defect": "H in place of O", "method": "These results are calculated by density functional theory, in the hybrid HSE06 unless a key names another functional. The film is modelled by 6 periodic cells, with no surface, which were chosen from 8 for a low energy and a wide gap. First the learned potential PET-MAD-S 1.6 quenched them from the melt at about 60 K/ps, with springs to keep hot anions from pairing. r²SCAN then aged each by keeping whichever of over 100 local disturbances lowered it, and r²SCAN+rVV10 relaxed it to zero stress. Plain r²SCAN then relaxed its atoms once more. Each site is a random O atom of a cell. The film only relaxes about the defect, and isn't melted or annealed with it, so an impurity that was there during growth may be bonded otherwise. Our plane-wave PAW DFT code relaxed each charge at fixed volume and spin, first in r²SCAN (500 eV) from distorted starts and from the neighbouring charges' structures, and then in HSE06 (450 eV) from the best of those, at the k-point (¼, ¼, ¼), with Γ too for the band edges. Spin–orbit coupling and zero-point motion are left out. Charged cells have Kumagai and Oba's correction, and vertical levels that of Gake et al., both in our own code, with the film's dielectric constants from perturbation theory in r²SCAN, at Γ in one to three of its cells.", "known_error": "In our tests, mostly on vacancies, H and main-group guests in oxides and nitrides, a site's thermodynamic level in HSE06 moved by 0.05 eV in VASP at the same structures (root mean square), by 0.2 in a cell four times as large, and by 0.2 with 60% more starts, which moved a mean of six sites by 0.1. Most hardly moved, and a few by 1 eV or more. Those starts moved HSE06's vertical levels by 0.4 eV, and formation energies in both HSE06 and r²SCAN by 0.2, apart from two sites in Si₃N₄. Where we compared them, HSE06's gaps of such cells lay from about 1.5 eV under measured ones (SiO₂ and AlN) to about 1 over (Nb₂O₅), so whether a level near an edge is in a real film's gap isn't settled.", "check_against_measurements": "In HSE06, eleven vertical levels in amorphous oxides were 0.9 eV from measured absorption, photoemission and detrapping energies (root mean square), which misses our bar of 0.6, though an absorption also has the attraction that these leave out. The error in a change was 1.2 eV, against 2.1 for predicting none. HSE06's thermodynamic levels in two silicate glasses failed against redox potentials in melts: under 80% of pairs were in order, and changes were worse than predicting none. A melt compensates each charge and these cells don't, and the errors follow the defect's charge, by about 1 eV for each unit.", "definitions": "A level is the Fermi level at which two relaxed charges are equal in energy, whatever barrier lies between them. A vertical level keeps the atoms of its first charge, and has no attraction between electron and hole. Each method's edges are its own highest filled and lowest empty levels of the same cell with nothing added. They can be tail states, and they and the film's own traps can lie on the miscoordinated atoms that a fast quench leaves. U is the level at which a charge gains an electron less that at which it loses one. It is given only at sites where every carrier is on or beside the defect, so its mean needn't be the difference of the mean levels. A carrier counts as spread if under about half of it lies in a sphere of 15 atoms' volume. So small a cell can't hold a shallow, hydrogen-like state. A state with no unpaired electron is spin-restricted. Each method has its own state of each charge, which is the lowest that it found, except that one with a spread carrier has to be 0.7 eV lower to count, and one with a carrier trapped elsewhere 0.5 eV. Charges that weren't tried can be lower, as the film itself can trap further carriers. A bond is any contact within 0.45 Å of the covalent radii's sum that no third atom bridges at over 80°. Formation energies have the Fermi level at the method's own valence edge, and exchange atoms with H₂ molecules and O₂ molecules. They leave out what the glass itself gained, where undoing the defect shows a gain. An atom's spin or share is that in its Voronoi cell.", "charges_tried": ["+1", "0", "−1"], "site": "1 of 6", "place_angstrom": [6.76, 8.94, 2.45], "bonds_of_the_O_that_was_there_in_r2scan": "Ga at 1.86, Ga at 1.89, Zn at 2.19, In at 2.26 Å", "the_host_cells_atoms_by_number_of_bonds_in_r2scan": {"Ga": {"4": 6, "5": 8, "6": 1}, "In": {"5": 6, "6": 9}, "O": {"2": 1, "3": 20, "4": 38, "5": 1}, "Zn": {"4": 11, "5": 3, "6": 1}}, "structure_before_relaxing_made_from_the_r2scan_host": {"lattice_angstrom": [[10.942, -0.154, -0.306], [-0.154, 10.827, 0.158], [-0.302, 0.157, 10.75]], "positions_angstrom": {"Ga1": [3.92, 10.62, 8.98], "Ga2": [4.67, 2.75, 1.48], "Ga3": [8.18, 0.43, 5.32], "Ga4": [5.01, 9.77, 6.33], "Ga5": [0.41, 10.18, 9.8], "Ga6": [4.98, 7.7, 8.51], "Ga7": [7.88, 6.59, 10.1], "Ga8": [2.89, 10.76, 1.01], "Ga9": [5.82, 5.01, 3.67], "Ga10": [0.45, 5.38, 10.34], "Ga11": [8.26, 3.6, 6.56], "Ga12": [8.92, 6.56, 2.73], "Ga13": [6.26, 7.88, 3.9], "Ga14": [7.44, 6.81, 6.64], "Ga15": [8.37, 9.06, 1.46], "In16": [-0.2, 1.94, 5.29], "In17": [5.55, 2.37, 5.08], "In18": [5.66, 10.84, 2.97], "In19": [5.35, 5.43, 0.11], "In20": [1.69, 7.91, 7.05], "In21": [1.86, 0.28, 6.72], "In22": [2.35, 1.67, 3.27], "In23": [3.07, 6.03, 2.58], "In24": [0.12, 4.09, 2.6], "In25": [2.75, 7.51, -0.29], "In26": [2.45, 4.02, 5.53], "In27": [0.57, 8.9, 2.4], "In28": [7.82, 9.44, 8.82], "In29": [8.68, 3.73, 10.2], "In30": [10.15, 1.23, 0.97], "O31": [9.84, 9.07, 9.24], "O32": [10.08, 5.34, 3.38], "O33": [4.79, 6.64, 4.02], "O34": [7.09, 9.92, 10.76], "O35": [3.82, 6.34, 9.24], "O36": [3.52, 3.52, 7.54], "O37": [9.29, 3.31, 8.1], "O38": [1.39, 9.42, 11.23], "O39": [9.79, 8.13, 3.26], "O40": [4.58, 4.26, 5.17], "O41": [9.6, 5.67, 9.81], "O42": [1.33, 4.12, 9.21], "O43": [6.87, 3.57, 4.03], "O44": [8.33, 0.29, 7.45], "O45": [0.33, 1.56, 7.42], "O46": [2.93, 1.9, 1.26], "O47": [1.66, 6.07, 0.93], "O48": [4.3, 7.04, 1.15], "O49": [4.81, 9.42, 4.46], "O50": [6.53, 3.07, 7.01], "O51": [3.78, 11.0, 7.17], "O52": [2.11, 4.25, 3.4], "O53": [8.77, 2.26, 5.42], "O54": [2.21, -0.34, 2.62], "O55": [9.93, 10.03, 1.48], "O56": [2.04, 1.89, 5.3], "O57": [8.43, 5.36, 6.09], "O58": [6.29, 0.52, 5.81], "O59": [7.02, 4.96, 10.36], "O60": [2.82, 0.84, 9.75], "O61": [5.72, 6.28, 7.21], "O62": [6.14, 7.41, 10.08], "O63": [4.22, 3.69, 10.53], "O64": [2.45, 5.96, 6.43], "O65": [1.06, 6.87, 9.0], "O66": [7.18, 8.17, 5.47], "O67": [4.83, 4.52, 2.15], "O68": [5.95, 9.24, 7.88], "O69": [6.26, 1.79, 1.43], "O70": [7.18, 6.3, 3.23], "O71": [4.48, 1.68, 3.42], "O72": [1.47, 9.47, 5.53], "O73": [0.13, 1.08, 10.25], "O74": [8.47, 7.42, 11.72], "O75": [7.66, 0.65, 3.5], "O76": [-0.36, 7.47, 6.56], "O77": [9.75, 10.63, 5.23], "O78": [3.97, 8.96, 9.68], "O79": [1.44, 9.65, 8.36], "O80": [11.18, 1.84, 2.84], "O81": [5.44, 1.08, 9.13], "O82": [4.58, 10.18, 1.33], "O83": [0.31, 4.06, 5.92], "O84": [2.0, 7.68, 3.3], "O85": [8.15, 7.33, 8.29], "O86": [9.11, 3.06, 1.6], "O87": [3.84, 8.24, 6.88], "O88": [8.72, 1.49, -0.64], "O89": [0.32, 3.55, 0.58], "Zn90": [0.23, 3.51, 7.78], "Zn91": [1.79, 2.4, -0.31], "Zn92": [9.68, 1.3, 8.42], "Zn93": [5.19, 4.44, 7.19], "Zn94": [7.72, 2.47, 2.73], "Zn95": [6.65, 0.99, 10.67], "Zn96": [2.66, 5.19, 8.29], "Zn97": [6.65, 1.21, 7.69], "Zn98": [10.31, 8.85, 5.02], "Zn99": [5.57, 8.6, 0.63], "Zn100": [10.29, 5.62, 5.32], "Zn101": [4.0, 2.49, 9.1], "Zn102": [2.89, 9.17, 4.14], "Zn103": [4.2, 6.64, 5.83], "Zn104": [10.15, 7.34, 8.29], "H105": [6.76, 8.94, 2.45]}}, "gap_in_hse06_ev": 2.77, "gap_in_r2scan_ev": 1.57, "levels": [{"charges": "+1/0", "above_valence_edge_in_hse06_ev": null, "below_conduction_edge_in_hse06_ev": null, "notes_on_hse06": ["Here there is no value, as a carrier is spread over the cell at charge 0."]}, {"charges": "0/−1", "above_valence_edge_in_hse06_ev": null, "below_conduction_edge_in_hse06_ev": null, "notes_on_hse06": ["Here there is no value, as a carrier is spread over the cell at charge 0 and −1."]}], "states_in_hse06": [{"charge": "+1", "unpaired_electrons": 0, "lowest_of_the_charges_tried_at_fermi_levels": "throughout the gap", "formation_energy_in_hse06_ev": 0.76, "formation_energy_in_r2scan_ev": 1.91, "correction_included_in_hse06_ev": 0.07, "bonds_of_the_added_H": "Ga at 1.61 Å", "unpaired_electrons_tried_in_either_method": [0], "starts": {"HSE06": 1, "r²SCAN": 7}, "largest_force_ev_per_angstrom": 0.019, "relaxed_positions_of_atoms_that_moved_over_0.15_angstrom": {"Ga15": [9.0, 9.06, 0.58], "In27": [0.72, 8.91, 2.5], "In28": [7.73, 9.43, 8.64], "O31": [9.63, 9.18, 9.64], "O39": [10.0, 8.07, 3.29], "O55": [10.11, 10.08, 1.56], "O70": [7.21, 6.41, 3.13], "O79": [1.17, 9.63, 8.34], "Zn104": [10.13, 7.09, 8.2], "H105": [6.54, 8.91, 2.61]}}, {"charge": "0", "unpaired_electrons": 1, "carriers": "some spread over the cell", "bonds_of_the_added_H": "Ga at 1.60 Å", "atoms_with_most_spin": [{"atom": "In27", "spin": 0.03, "from_the_added_atom_angstrom": 5.1, "bonds": "O at 2.07, O at 2.11, O at 2.14, O at 2.18, O at 2.26 Å"}], "unpaired_electrons_tried_in_either_method": [1], "starts": {"HSE06": 2, "r²SCAN": 11}, "largest_force_ev_per_angstrom": 0.011, "relaxed_positions_of_atoms_that_moved_over_0.15_angstrom": {"Ga15": [9.01, 9.05, 0.58], "In27": [0.72, 8.89, 2.5], "In28": [7.74, 9.44, 8.64], "O31": [9.64, 9.16, 9.65], "O39": [10.0, 8.06, 3.3], "O55": [10.11, 10.07, 1.56], "O79": [1.17, 9.63, 8.34], "Zn104": [10.13, 7.11, 8.22], "H105": [6.54, 8.89, 2.6]}}, {"charge": "−1", "unpaired_electrons": 0, "carriers": "some spread over the cell", "bonds_of_the_added_H": "Ga at 1.60 Å", "other_minima": [{"uncorrected_energy_over_this_in_hse06_ev": 0.85, "unpaired_electrons": 2}], "unpaired_electrons_tried_in_either_method": [0, 2], "starts": {"HSE06": 2, "r²SCAN": 19}, "largest_force_ev_per_angstrom": 0.016, "relaxed_positions_of_atoms_that_moved_over_0.15_angstrom": {"Ga15": [9.01, 9.03, 0.58], "In27": [0.72, 8.88, 2.49], "In28": [7.74, 9.44, 8.64], "O31": [9.65, 9.14, 9.64], "O39": [9.99, 8.05, 3.3], "O55": [10.11, 10.05, 1.56], "O79": [1.17, 9.63, 8.34], "Zn104": [10.14, 7.13, 8.23], "H105": [6.54, 8.89, 2.59]}}]}